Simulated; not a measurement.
{"series": "O, at the dangling bond that H106 leaves in a stack of SiO₂ on Si(001) (model 3), and in stacks of the same bonding, by the channel's share of Ge", "what_changes": "the channel's share of Ge", "about": "These values are gathered from the members' own records, and the series may have further members that aren't given here. A pair of members is compared in the methods that have both. The methods disagree on it if two put it in opposite orders, each by more than any stated margin, and it's otherwise too close to tell if one is within that margin. Signs are counted likewise. A percentage is null where the mean size is within the margin. Agreement between methods doesn't show that they're right.", "quantities": [{"quantity": "the binding energy against the free atoms or radicals, in eV, with the Fermi level at mid-gap in the material that each member names", "methods_and_checks": [{"for": ["0%: a dangling bond on Si, backed by three Si (a centre of the Pb family), with Si"], "about": "Plane-wave PAW DFT, with waves that fade out about a cutoff of 510 eV and end at 561, the one k-point (¼, ¼, ¼) and 0.01 eV of Gaussian smearing. The meta-GGA r²SCAN and the screened hybrid HSE06 each relaxed all the atoms, at a fixed lattice. The learned potential PET-MAD proposed the forms. Each defect is in its lowest held charge, and a group such as OH is whole unless a note says otherwise. A layer's band edges are calculated apart, in the same functional on a k-mesh, and lined up by the potential at its inner atoms. They are the bulk material's, and lack a thin layer's confinement, though a monolayer's are those of the lone sheet. A crystal's have r²SCAN's shift from spin–orbit coupling, which nothing else has, and a glass's lie in the tails of its bands. Against 10 measured activation energies of H₂'s reaction with dangling bonds and of the H's loss, with zero-point terms, HSE06 was 0.35 eV off on average (16% of their size). That missed our marks, but beat predicting no change between like cases. The others' mean misses were: HISS 0.36 eV (17%), r²SCAN 0.39 eV (18%). At the Si and Ge of a channel, its barriers counted from H₂ in the gas were on average 0.33 eV too low (21%), and its energies to free an H atom 0.48 eV too high (18%). Some of the measured barriers count from H₂ dissolved in the oxide, which could move that first error by 0.1 eV (6%) either way. Those are all in Si, SiGe, SiC or SiO₂, and no other material's, passivant's or step's energy was checked. r²SCAN's anharmonic X–H stretches were on average 2.6% from 12 measured ones, some of them on free surfaces. That failed our check, as it did no better between like cases than predicting no change. Against 10 measured levels of dangling bonds at Si and SiC under SiO₂, HSE06 was 0.58 eV off on average (28% of the gap). That failed our check, as it did no better between like cases than predicting no change. On Si its +1/0 levels were on average 0.31 eV too low (28%), and its 0/−1 levels 0.13 eV too high (12%). On SiC those of a C adatom over a second-layer C, which may not be the measured centre, were 2.01 eV too high (62%). Against 46 measured levels of main-group defects in bulk crystals, placed in the middle of such stacks' channels, HSE06 gave a value for 43, and was 0.13 eV off on average (7% of the gap). That missed our marks, but beat predicting no change between like cases. Against 24 measured levels of transition metals placed likewise, HSE06 was 0.18 eV off on average (13% of the gap). That passed our check. Against 9 measured levels in insulators, which are less surely assigned, HSE06 gave a value for 7, and was 0.54 eV off on average (8% of the insulator's calculated gap), mostly too low. That missed our marks, but beat predicting no change between like cases. Against 36 measured valence offsets at insulators, HSE06 was 0.73 eV off on average (36% of their size), mostly too low. That missed our marks, but beat predicting no change between like cases. HSE06's isotropic hyperfine couplings were a median of 22% from 9 measured ones. That missed our marks, but beat predicting no change between like cases. For SiO₂ on Si(001) (model 3), the HSE06 barrier for holes from Si into amorphous SiO₂, as a mean over its interfaces, is 0.69 eV (15%) under the median of 4 laboratories' measurements. For SiO₂ on Si(001) (model 3), the HSE06 barrier for electrons from the valence edge of Si into amorphous SiO₂, as a mean over its interfaces, is 0.55 eV (13%) under the median of 2 laboratories' measurements. On SiO₂ on Si(001) (model 3): The disorder of so small a cell leaves a built-in field of about 0.5 V/nm in the film, in HSE06, which shifts its levels with depth."}, {"for": ["25%: a dangling bond on Si, backed by two Si and one Ge (a centre of the Pb family), with Si₀.₇₅Ge₀.₂₅"], "about": "Plane-wave PAW DFT, with waves that fade out about a cutoff of 510 eV and end at 561, the one k-point (¼, ¼, ¼) and 0.01 eV of Gaussian smearing. The meta-GGA r²SCAN and the screened hybrid HSE06 each relaxed all the atoms, at a fixed lattice. The learned potential PET-MAD proposed the forms. Each defect is in its lowest held charge, and a group such as OH is whole unless a note says otherwise. A layer's band edges are calculated apart, in the same functional on a k-mesh, and lined up by the potential at its inner atoms. They are the bulk material's, and lack a thin layer's confinement, though a monolayer's are those of the lone sheet. A crystal's have r²SCAN's shift from spin–orbit coupling, which nothing else has, and a glass's lie in the tails of its bands. Against 10 measured activation energies of H₂'s reaction with dangling bonds and of the H's loss, with zero-point terms, HSE06 was 0.35 eV off on average (16% of their size). That missed our marks, but beat predicting no change between like cases. The others' mean misses were: HISS 0.36 eV (17%), r²SCAN 0.39 eV (18%). At the Si and Ge of a channel, its barriers counted from H₂ in the gas were on average 0.33 eV too low (21%), and its energies to free an H atom 0.48 eV too high (18%). Some of the measured barriers count from H₂ dissolved in the oxide, which could move that first error by 0.1 eV (6%) either way. Those are all in Si, SiGe, SiC or SiO₂, and no other material's, passivant's or step's energy was checked. r²SCAN's anharmonic X–H stretches were on average 2.6% from 12 measured ones, some of them on free surfaces. That failed our check, as it did no better between like cases than predicting no change. Against 10 measured levels of dangling bonds at Si and SiC under SiO₂, HSE06 was 0.58 eV off on average (28% of the gap). That failed our check, as it did no better between like cases than predicting no change. On Si its +1/0 levels were on average 0.31 eV too low (28%), and its 0/−1 levels 0.13 eV too high (12%). On SiC those of a C adatom over a second-layer C, which may not be the measured centre, were 2.01 eV too high (62%). Against 46 measured levels of main-group defects in bulk crystals, placed in the middle of such stacks' channels, HSE06 gave a value for 43, and was 0.13 eV off on average (7% of the gap). That missed our marks, but beat predicting no change between like cases. Against 24 measured levels of transition metals placed likewise, HSE06 was 0.18 eV off on average (13% of the gap). That passed our check. Against 9 measured levels in insulators, which are less surely assigned, HSE06 gave a value for 7, and was 0.54 eV off on average (8% of the insulator's calculated gap), mostly too low. That missed our marks, but beat predicting no change between like cases. Against 36 measured valence offsets at insulators, HSE06 was 0.73 eV off on average (36% of their size), mostly too low. That missed our marks, but beat predicting no change between like cases. HSE06's isotropic hyperfine couplings were a median of 22% from 9 measured ones. That missed our marks, but beat predicting no change between like cases. On SiO₂ on strained Si₀.₇₅Ge₀.₂₅(001): The disorder of so small a cell leaves a built-in field of about 0.5 V/nm in the film, in HSE06, which shifts its levels with depth. The alloy's order has two planes of pure Si and two of half Ge in turn, which a trend with depth will follow. The three planes beside interface 2 have no Ge."}], "members": [{"member": "0%: a dangling bond on Si, backed by three Si (a centre of the Pb family), with Si", "note": "The stack was built round an H atom at this site, so a larger passivant may have less room than one that was there as the insulator grew. In HSE06 the passivant isn't only a cap, as it also bonds to other atoms: in charge +1, 0 and −1, Si97. Such a charge's energies aren't those of one bond. With the passivant: In HSE06 these atoms have left their sites in the clean stack, by up to 1.6 Å: in charge +1, O107 and O108; in charge 0 and −1, O107. The energies and levels of such a charge include that rearrangement. With the passivant: In HSE06's charge 0 and −1 the defect's rebonding has left Si102 short of a bond, about 6 Å away and 1.0 Å into the Si from interface 1, Si(001) under SiO₂. In charge 0 an unpaired electron is centred there. A carrier on such an atom counts as staying at the defect, but the place given and the model of the images don't follow it there. ", "HSE06": 7.38, "HISS": 7.51, "r²SCAN": 7.7}, {"member": "25%: a dangling bond on Si, backed by two Si and one Ge (a centre of the Pb family), with Si₀.₇₅Ge₀.₂₅", "note": "The stack was built round an H atom at this site, so a larger passivant may have less room than one that was there as the insulator grew. In HSE06 the passivant isn't only a cap, as it also bonds to other atoms: in charge +1, 0 and −1, Si97. Such a charge's energies aren't those of one bond. With the passivant: In HSE06 these atoms have left their sites in the clean stack, by up to 2.0 Å: in charge +1 and 0, O107 and O108; in charge −1, O107. The energies and levels of such a charge include that rearrangement. With the passivant: In HSE06's charge 0 and −1 the defect's rebonding has left Si102 short of a bond, about 6 Å away and 1.0 Å into the Si₀.₇₅Ge₀.₂₅ from interface 1, strained Si₀.₇₅Ge₀.₂₅(001) under SiO₂. In charge 0 an unpaired electron is centred there. A carrier on such an atom counts as staying at the defect, but the place given and the model of the images don't follow it there. ", "HSE06": 7.42, "HISS": 7.55, "r²SCAN": 7.73}], "agreement": {"margin": 0.05, "all methods": {"on_each_member's_sign": {"agree": 2, "disagree": 0}, "on_each_pair's_order": {"agree": 0, "disagree": 0, "too_close_to_tell": 1}}, "HISS against HSE06": {"on_each_member's_sign": {"agree": 2, "disagree": 0}, "on_each_pair's_order": {"agree": 0, "disagree": 0, "too_close_to_tell": 1}, "mean_difference": 0.13, "mean_absolute_difference_as_percent_of_the_mean_size": 1.8, "mean_absolute_difference_in_changes_between_members_as_percent_of_their_mean_size": null}, "r²SCAN against HSE06": {"on_each_member's_sign": {"agree": 2, "disagree": 0}, "on_each_pair's_order": {"agree": 0, "disagree": 0, "too_close_to_tell": 1}, "mean_difference": 0.315, "mean_absolute_difference_as_percent_of_the_mean_size": 4.3, "mean_absolute_difference_in_changes_between_members_as_percent_of_their_mean_size": null}}}, {"quantity": "the energy that passivation takes up, in eV, with atoms exchanged with their elements and the Fermi level at mid-gap in the material that each member names", "methods_and_checks": [{"for": ["0%: a dangling bond on Si, backed by three Si (a centre of the Pb family), with Si"], "about": "Plane-wave PAW DFT, with waves that fade out about a cutoff of 510 eV and end at 561, the one k-point (¼, ¼, ¼) and 0.01 eV of Gaussian smearing. The meta-GGA r²SCAN and the screened hybrid HSE06 each relaxed all the atoms, at a fixed lattice. The learned potential PET-MAD proposed the forms. Each defect is in its lowest held charge, and a group such as OH is whole unless a note says otherwise. A layer's band edges are calculated apart, in the same functional on a k-mesh, and lined up by the potential at its inner atoms. They are the bulk material's, and lack a thin layer's confinement, though a monolayer's are those of the lone sheet. A crystal's have r²SCAN's shift from spin–orbit coupling, which nothing else has, and a glass's lie in the tails of its bands. Against 10 measured activation energies of H₂'s reaction with dangling bonds and of the H's loss, with zero-point terms, HSE06 was 0.35 eV off on average (16% of their size). That missed our marks, but beat predicting no change between like cases. The others' mean misses were: HISS 0.36 eV (17%), r²SCAN 0.39 eV (18%). At the Si and Ge of a channel, its barriers counted from H₂ in the gas were on average 0.33 eV too low (21%), and its energies to free an H atom 0.48 eV too high (18%). Some of the measured barriers count from H₂ dissolved in the oxide, which could move that first error by 0.1 eV (6%) either way. Those are all in Si, SiGe, SiC or SiO₂, and no other material's, passivant's or step's energy was checked. r²SCAN's anharmonic X–H stretches were on average 2.6% from 12 measured ones, some of them on free surfaces. That failed our check, as it did no better between like cases than predicting no change. Against 10 measured levels of dangling bonds at Si and SiC under SiO₂, HSE06 was 0.58 eV off on average (28% of the gap). That failed our check, as it did no better between like cases than predicting no change. On Si its +1/0 levels were on average 0.31 eV too low (28%), and its 0/−1 levels 0.13 eV too high (12%). On SiC those of a C adatom over a second-layer C, which may not be the measured centre, were 2.01 eV too high (62%). Against 46 measured levels of main-group defects in bulk crystals, placed in the middle of such stacks' channels, HSE06 gave a value for 43, and was 0.13 eV off on average (7% of the gap). That missed our marks, but beat predicting no change between like cases. Against 24 measured levels of transition metals placed likewise, HSE06 was 0.18 eV off on average (13% of the gap). That passed our check. Against 9 measured levels in insulators, which are less surely assigned, HSE06 gave a value for 7, and was 0.54 eV off on average (8% of the insulator's calculated gap), mostly too low. That missed our marks, but beat predicting no change between like cases. Against 36 measured valence offsets at insulators, HSE06 was 0.73 eV off on average (36% of their size), mostly too low. That missed our marks, but beat predicting no change between like cases. HSE06's isotropic hyperfine couplings were a median of 22% from 9 measured ones. That missed our marks, but beat predicting no change between like cases. For SiO₂ on Si(001) (model 3), the HSE06 barrier for holes from Si into amorphous SiO₂, as a mean over its interfaces, is 0.69 eV (15%) under the median of 4 laboratories' measurements. For SiO₂ on Si(001) (model 3), the HSE06 barrier for electrons from the valence edge of Si into amorphous SiO₂, as a mean over its interfaces, is 0.55 eV (13%) under the median of 2 laboratories' measurements. On SiO₂ on Si(001) (model 3): The disorder of so small a cell leaves a built-in field of about 0.5 V/nm in the film, in HSE06, which shifts its levels with depth."}, {"for": ["25%: a dangling bond on Si, backed by two Si and one Ge (a centre of the Pb family), with Si₀.₇₅Ge₀.₂₅"], "about": "Plane-wave PAW DFT, with waves that fade out about a cutoff of 510 eV and end at 561, the one k-point (¼, ¼, ¼) and 0.01 eV of Gaussian smearing. The meta-GGA r²SCAN and the screened hybrid HSE06 each relaxed all the atoms, at a fixed lattice. The learned potential PET-MAD proposed the forms. Each defect is in its lowest held charge, and a group such as OH is whole unless a note says otherwise. A layer's band edges are calculated apart, in the same functional on a k-mesh, and lined up by the potential at its inner atoms. They are the bulk material's, and lack a thin layer's confinement, though a monolayer's are those of the lone sheet. A crystal's have r²SCAN's shift from spin–orbit coupling, which nothing else has, and a glass's lie in the tails of its bands. Against 10 measured activation energies of H₂'s reaction with dangling bonds and of the H's loss, with zero-point terms, HSE06 was 0.35 eV off on average (16% of their size). That missed our marks, but beat predicting no change between like cases. The others' mean misses were: HISS 0.36 eV (17%), r²SCAN 0.39 eV (18%). At the Si and Ge of a channel, its barriers counted from H₂ in the gas were on average 0.33 eV too low (21%), and its energies to free an H atom 0.48 eV too high (18%). Some of the measured barriers count from H₂ dissolved in the oxide, which could move that first error by 0.1 eV (6%) either way. Those are all in Si, SiGe, SiC or SiO₂, and no other material's, passivant's or step's energy was checked. r²SCAN's anharmonic X–H stretches were on average 2.6% from 12 measured ones, some of them on free surfaces. That failed our check, as it did no better between like cases than predicting no change. Against 10 measured levels of dangling bonds at Si and SiC under SiO₂, HSE06 was 0.58 eV off on average (28% of the gap). That failed our check, as it did no better between like cases than predicting no change. On Si its +1/0 levels were on average 0.31 eV too low (28%), and its 0/−1 levels 0.13 eV too high (12%). On SiC those of a C adatom over a second-layer C, which may not be the measured centre, were 2.01 eV too high (62%). Against 46 measured levels of main-group defects in bulk crystals, placed in the middle of such stacks' channels, HSE06 gave a value for 43, and was 0.13 eV off on average (7% of the gap). That missed our marks, but beat predicting no change between like cases. Against 24 measured levels of transition metals placed likewise, HSE06 was 0.18 eV off on average (13% of the gap). That passed our check. Against 9 measured levels in insulators, which are less surely assigned, HSE06 gave a value for 7, and was 0.54 eV off on average (8% of the insulator's calculated gap), mostly too low. That missed our marks, but beat predicting no change between like cases. Against 36 measured valence offsets at insulators, HSE06 was 0.73 eV off on average (36% of their size), mostly too low. That missed our marks, but beat predicting no change between like cases. HSE06's isotropic hyperfine couplings were a median of 22% from 9 measured ones. That missed our marks, but beat predicting no change between like cases. On SiO₂ on strained Si₀.₇₅Ge₀.₂₅(001): The disorder of so small a cell leaves a built-in field of about 0.5 V/nm in the film, in HSE06, which shifts its levels with depth. The alloy's order has two planes of pure Si and two of half Ge in turn, which a trend with depth will follow. The three planes beside interface 2 have no Ge."}], "members": [{"member": "0%: a dangling bond on Si, backed by three Si (a centre of the Pb family), with Si", "note": "The stack was built round an H atom at this site, so a larger passivant may have less room than one that was there as the insulator grew. In HSE06 the passivant isn't only a cap, as it also bonds to other atoms: in charge +1, 0 and −1, Si97. Such a charge's energies aren't those of one bond. With the passivant: In HSE06 these atoms have left their sites in the clean stack, by up to 1.6 Å: in charge +1, O107 and O108; in charge 0 and −1, O107. The energies and levels of such a charge include that rearrangement. With the passivant: In HSE06's charge 0 and −1 the defect's rebonding has left Si102 short of a bond, about 6 Å away and 1.0 Å into the Si from interface 1, Si(001) under SiO₂. In charge 0 an unpaired electron is centred there. A carrier on such an atom counts as staying at the defect, but the place given and the model of the images don't follow it there. ", "HSE06": -4.67, "HISS": -4.98, "r²SCAN": -4.88}, {"member": "25%: a dangling bond on Si, backed by two Si and one Ge (a centre of the Pb family), with Si₀.₇₅Ge₀.₂₅", "note": "The stack was built round an H atom at this site, so a larger passivant may have less room than one that was there as the insulator grew. In HSE06 the passivant isn't only a cap, as it also bonds to other atoms: in charge +1, 0 and −1, Si97. Such a charge's energies aren't those of one bond. With the passivant: In HSE06 these atoms have left their sites in the clean stack, by up to 2.0 Å: in charge +1 and 0, O107 and O108; in charge −1, O107. The energies and levels of such a charge include that rearrangement. With the passivant: In HSE06's charge 0 and −1 the defect's rebonding has left Si102 short of a bond, about 6 Å away and 1.0 Å into the Si₀.₇₅Ge₀.₂₅ from interface 1, strained Si₀.₇₅Ge₀.₂₅(001) under SiO₂. In charge 0 an unpaired electron is centred there. A carrier on such an atom counts as staying at the defect, but the place given and the model of the images don't follow it there. ", "HSE06": -4.7, "HISS": -5.02, "r²SCAN": -4.91}], "agreement": {"margin": 0.05, "all methods": {"on_each_member's_sign": {"agree": 2, "disagree": 0}, "on_each_pair's_order": {"agree": 0, "disagree": 0, "too_close_to_tell": 1}}, "HISS against HSE06": {"on_each_member's_sign": {"agree": 2, "disagree": 0}, "on_each_pair's_order": {"agree": 0, "disagree": 0, "too_close_to_tell": 1}, "mean_difference": -0.315, "mean_absolute_difference_as_percent_of_the_mean_size": 6.7, "mean_absolute_difference_in_changes_between_members_as_percent_of_their_mean_size": null}, "r²SCAN against HSE06": {"on_each_member's_sign": {"agree": 2, "disagree": 0}, "on_each_pair's_order": {"agree": 0, "disagree": 0, "too_close_to_tell": 1}, "mean_difference": -0.21, "mean_absolute_difference_as_percent_of_the_mean_size": 4.5, "mean_absolute_difference_in_changes_between_members_as_percent_of_their_mean_size": null}}}, {"quantity": "the level +1/0 with the passivant, in eV over the valence edge of the material that each member names", "methods_and_checks": [{"for": ["0%: a dangling bond on Si, backed by three Si (a centre of the Pb family), with Si"], "about": "Plane-wave PAW DFT, with waves that fade out about a cutoff of 510 eV and end at 561, the one k-point (¼, ¼, ¼) and 0.01 eV of Gaussian smearing. The meta-GGA r²SCAN and the screened hybrid HSE06 each relaxed all the atoms, at a fixed lattice. The learned potential PET-MAD proposed the forms. Each defect is in its lowest held charge, and a group such as OH is whole unless a note says otherwise. A layer's band edges are calculated apart, in the same functional on a k-mesh, and lined up by the potential at its inner atoms. They are the bulk material's, and lack a thin layer's confinement, though a monolayer's are those of the lone sheet. A crystal's have r²SCAN's shift from spin–orbit coupling, which nothing else has, and a glass's lie in the tails of its bands. Against 10 measured activation energies of H₂'s reaction with dangling bonds and of the H's loss, with zero-point terms, HSE06 was 0.35 eV off on average (16% of their size). That missed our marks, but beat predicting no change between like cases. The others' mean misses were: HISS 0.36 eV (17%), r²SCAN 0.39 eV (18%). At the Si and Ge of a channel, its barriers counted from H₂ in the gas were on average 0.33 eV too low (21%), and its energies to free an H atom 0.48 eV too high (18%). Some of the measured barriers count from H₂ dissolved in the oxide, which could move that first error by 0.1 eV (6%) either way. Those are all in Si, SiGe, SiC or SiO₂, and no other material's, passivant's or step's energy was checked. r²SCAN's anharmonic X–H stretches were on average 2.6% from 12 measured ones, some of them on free surfaces. That failed our check, as it did no better between like cases than predicting no change. Against 10 measured levels of dangling bonds at Si and SiC under SiO₂, HSE06 was 0.58 eV off on average (28% of the gap). That failed our check, as it did no better between like cases than predicting no change. On Si its +1/0 levels were on average 0.31 eV too low (28%), and its 0/−1 levels 0.13 eV too high (12%). On SiC those of a C adatom over a second-layer C, which may not be the measured centre, were 2.01 eV too high (62%). Against 46 measured levels of main-group defects in bulk crystals, placed in the middle of such stacks' channels, HSE06 gave a value for 43, and was 0.13 eV off on average (7% of the gap). That missed our marks, but beat predicting no change between like cases. Against 24 measured levels of transition metals placed likewise, HSE06 was 0.18 eV off on average (13% of the gap). That passed our check. Against 9 measured levels in insulators, which are less surely assigned, HSE06 gave a value for 7, and was 0.54 eV off on average (8% of the insulator's calculated gap), mostly too low. That missed our marks, but beat predicting no change between like cases. Against 36 measured valence offsets at insulators, HSE06 was 0.73 eV off on average (36% of their size), mostly too low. That missed our marks, but beat predicting no change between like cases. HSE06's isotropic hyperfine couplings were a median of 22% from 9 measured ones. That missed our marks, but beat predicting no change between like cases. For SiO₂ on Si(001) (model 3), the HSE06 barrier for holes from Si into amorphous SiO₂, as a mean over its interfaces, is 0.69 eV (15%) under the median of 4 laboratories' measurements. For SiO₂ on Si(001) (model 3), the HSE06 barrier for electrons from the valence edge of Si into amorphous SiO₂, as a mean over its interfaces, is 0.55 eV (13%) under the median of 2 laboratories' measurements. On SiO₂ on Si(001) (model 3): The disorder of so small a cell leaves a built-in field of about 0.5 V/nm in the film, in HSE06, which shifts its levels with depth."}, {"for": ["25%: a dangling bond on Si, backed by two Si and one Ge (a centre of the Pb family), with Si₀.₇₅Ge₀.₂₅"], "about": "Plane-wave PAW DFT, with waves that fade out about a cutoff of 510 eV and end at 561, the one k-point (¼, ¼, ¼) and 0.01 eV of Gaussian smearing. The meta-GGA r²SCAN and the screened hybrid HSE06 each relaxed all the atoms, at a fixed lattice. The learned potential PET-MAD proposed the forms. Each defect is in its lowest held charge, and a group such as OH is whole unless a note says otherwise. A layer's band edges are calculated apart, in the same functional on a k-mesh, and lined up by the potential at its inner atoms. They are the bulk material's, and lack a thin layer's confinement, though a monolayer's are those of the lone sheet. A crystal's have r²SCAN's shift from spin–orbit coupling, which nothing else has, and a glass's lie in the tails of its bands. Against 10 measured activation energies of H₂'s reaction with dangling bonds and of the H's loss, with zero-point terms, HSE06 was 0.35 eV off on average (16% of their size). That missed our marks, but beat predicting no change between like cases. The others' mean misses were: HISS 0.36 eV (17%), r²SCAN 0.39 eV (18%). At the Si and Ge of a channel, its barriers counted from H₂ in the gas were on average 0.33 eV too low (21%), and its energies to free an H atom 0.48 eV too high (18%). Some of the measured barriers count from H₂ dissolved in the oxide, which could move that first error by 0.1 eV (6%) either way. Those are all in Si, SiGe, SiC or SiO₂, and no other material's, passivant's or step's energy was checked. r²SCAN's anharmonic X–H stretches were on average 2.6% from 12 measured ones, some of them on free surfaces. That failed our check, as it did no better between like cases than predicting no change. Against 10 measured levels of dangling bonds at Si and SiC under SiO₂, HSE06 was 0.58 eV off on average (28% of the gap). That failed our check, as it did no better between like cases than predicting no change. On Si its +1/0 levels were on average 0.31 eV too low (28%), and its 0/−1 levels 0.13 eV too high (12%). On SiC those of a C adatom over a second-layer C, which may not be the measured centre, were 2.01 eV too high (62%). Against 46 measured levels of main-group defects in bulk crystals, placed in the middle of such stacks' channels, HSE06 gave a value for 43, and was 0.13 eV off on average (7% of the gap). That missed our marks, but beat predicting no change between like cases. Against 24 measured levels of transition metals placed likewise, HSE06 was 0.18 eV off on average (13% of the gap). That passed our check. Against 9 measured levels in insulators, which are less surely assigned, HSE06 gave a value for 7, and was 0.54 eV off on average (8% of the insulator's calculated gap), mostly too low. That missed our marks, but beat predicting no change between like cases. Against 36 measured valence offsets at insulators, HSE06 was 0.73 eV off on average (36% of their size), mostly too low. That missed our marks, but beat predicting no change between like cases. HSE06's isotropic hyperfine couplings were a median of 22% from 9 measured ones. That missed our marks, but beat predicting no change between like cases. On SiO₂ on strained Si₀.₇₅Ge₀.₂₅(001): The disorder of so small a cell leaves a built-in field of about 0.5 V/nm in the film, in HSE06, which shifts its levels with depth. The alloy's order has two planes of pure Si and two of half Ge in turn, which a trend with depth will follow. The three planes beside interface 2 have no Ge."}], "members": [{"member": "0%: a dangling bond on Si, backed by three Si (a centre of the Pb family), with Si", "note": "The stack was built round an H atom at this site, so a larger passivant may have less room than one that was there as the insulator grew. In HSE06 the passivant isn't only a cap, as it also bonds to other atoms: in charge +1, 0 and −1, Si97. Such a charge's energies aren't those of one bond. With the passivant: In HSE06 these atoms have left their sites in the clean stack, by up to 1.6 Å: in charge +1, O107 and O108; in charge 0 and −1, O107. The energies and levels of such a charge include that rearrangement. With the passivant: In HSE06's charge 0 and −1 the defect's rebonding has left Si102 short of a bond, about 6 Å away and 1.0 Å into the Si from interface 1, Si(001) under SiO₂. In charge 0 an unpaired electron is centred there. A carrier on such an atom counts as staying at the defect, but the place given and the model of the images don't follow it there. ", "HSE06": 0.31, "HISS": 0.38, "TASK": -0.08, "r²SCAN": 0.01}, {"member": "25%: a dangling bond on Si, backed by two Si and one Ge (a centre of the Pb family), with Si₀.₇₅Ge₀.₂₅", "note": "The stack was built round an H atom at this site, so a larger passivant may have less room than one that was there as the insulator grew. In HSE06 the passivant isn't only a cap, as it also bonds to other atoms: in charge +1, 0 and −1, Si97. Such a charge's energies aren't those of one bond. With the passivant: In HSE06 these atoms have left their sites in the clean stack, by up to 2.0 Å: in charge +1 and 0, O107 and O108; in charge −1, O107. The energies and levels of such a charge include that rearrangement. With the passivant: In HSE06's charge 0 and −1 the defect's rebonding has left Si102 short of a bond, about 6 Å away and 1.0 Å into the Si₀.₇₅Ge₀.₂₅ from interface 1, strained Si₀.₇₅Ge₀.₂₅(001) under SiO₂. In charge 0 an unpaired electron is centred there. A carrier on such an atom counts as staying at the defect, but the place given and the model of the images don't follow it there. ", "HSE06": 0.12, "HISS": 0.16, "TASK": -0.28, "r²SCAN": -0.18}], "agreement": {"margin": 0.05, "HISS against HSE06": {"on_each_member's_sign": {"agree": 2, "disagree": 0}, "on_each_pair's_order": {"agree": 1, "disagree": 0}, "mean_difference": 0.055, "mean_absolute_difference_as_percent_of_the_mean_size": 25.6, "mean_absolute_difference_in_changes_between_members_as_percent_of_their_mean_size": 15.8}, "TASK against HSE06": {"on_each_member's_sign": {"agree": 0, "disagree": 2}, "on_each_pair's_order": {"agree": 1, "disagree": 0}, "mean_difference": -0.395, "mean_absolute_difference_as_percent_of_the_mean_size": 183.7, "mean_absolute_difference_in_changes_between_members_as_percent_of_their_mean_size": 5.3}, "r²SCAN against HSE06": {"on_each_member's_sign": {"agree": 0, "disagree": 1, "too_close_to_tell": 1}, "on_each_pair's_order": {"agree": 1, "disagree": 0}, "mean_difference": -0.3, "mean_absolute_difference_as_percent_of_the_mean_size": 139.5, "mean_absolute_difference_in_changes_between_members_as_percent_of_their_mean_size": 0.0}}}, {"quantity": "the level 0/−1 with the passivant, in eV over the valence edge of the material that each member names", "methods_and_checks": [{"for": ["0%: a dangling bond on Si, backed by three Si (a centre of the Pb family), with Si"], "about": "Plane-wave PAW DFT, with waves that fade out about a cutoff of 510 eV and end at 561, the one k-point (¼, ¼, ¼) and 0.01 eV of Gaussian smearing. The meta-GGA r²SCAN and the screened hybrid HSE06 each relaxed all the atoms, at a fixed lattice. The learned potential PET-MAD proposed the forms. Each defect is in its lowest held charge, and a group such as OH is whole unless a note says otherwise. A layer's band edges are calculated apart, in the same functional on a k-mesh, and lined up by the potential at its inner atoms. They are the bulk material's, and lack a thin layer's confinement, though a monolayer's are those of the lone sheet. A crystal's have r²SCAN's shift from spin–orbit coupling, which nothing else has, and a glass's lie in the tails of its bands. Against 10 measured activation energies of H₂'s reaction with dangling bonds and of the H's loss, with zero-point terms, HSE06 was 0.35 eV off on average (16% of their size). That missed our marks, but beat predicting no change between like cases. The others' mean misses were: HISS 0.36 eV (17%), r²SCAN 0.39 eV (18%). At the Si and Ge of a channel, its barriers counted from H₂ in the gas were on average 0.33 eV too low (21%), and its energies to free an H atom 0.48 eV too high (18%). Some of the measured barriers count from H₂ dissolved in the oxide, which could move that first error by 0.1 eV (6%) either way. Those are all in Si, SiGe, SiC or SiO₂, and no other material's, passivant's or step's energy was checked. r²SCAN's anharmonic X–H stretches were on average 2.6% from 12 measured ones, some of them on free surfaces. That failed our check, as it did no better between like cases than predicting no change. Against 10 measured levels of dangling bonds at Si and SiC under SiO₂, HSE06 was 0.58 eV off on average (28% of the gap). That failed our check, as it did no better between like cases than predicting no change. On Si its +1/0 levels were on average 0.31 eV too low (28%), and its 0/−1 levels 0.13 eV too high (12%). On SiC those of a C adatom over a second-layer C, which may not be the measured centre, were 2.01 eV too high (62%). Against 46 measured levels of main-group defects in bulk crystals, placed in the middle of such stacks' channels, HSE06 gave a value for 43, and was 0.13 eV off on average (7% of the gap). That missed our marks, but beat predicting no change between like cases. Against 24 measured levels of transition metals placed likewise, HSE06 was 0.18 eV off on average (13% of the gap). That passed our check. Against 9 measured levels in insulators, which are less surely assigned, HSE06 gave a value for 7, and was 0.54 eV off on average (8% of the insulator's calculated gap), mostly too low. That missed our marks, but beat predicting no change between like cases. Against 36 measured valence offsets at insulators, HSE06 was 0.73 eV off on average (36% of their size), mostly too low. That missed our marks, but beat predicting no change between like cases. HSE06's isotropic hyperfine couplings were a median of 22% from 9 measured ones. That missed our marks, but beat predicting no change between like cases. For SiO₂ on Si(001) (model 3), the HSE06 barrier for holes from Si into amorphous SiO₂, as a mean over its interfaces, is 0.69 eV (15%) under the median of 4 laboratories' measurements. For SiO₂ on Si(001) (model 3), the HSE06 barrier for electrons from the valence edge of Si into amorphous SiO₂, as a mean over its interfaces, is 0.55 eV (13%) under the median of 2 laboratories' measurements. On SiO₂ on Si(001) (model 3): The disorder of so small a cell leaves a built-in field of about 0.5 V/nm in the film, in HSE06, which shifts its levels with depth."}, {"for": ["25%: a dangling bond on Si, backed by two Si and one Ge (a centre of the Pb family), with Si₀.₇₅Ge₀.₂₅"], "about": "Plane-wave PAW DFT, with waves that fade out about a cutoff of 510 eV and end at 561, the one k-point (¼, ¼, ¼) and 0.01 eV of Gaussian smearing. The meta-GGA r²SCAN and the screened hybrid HSE06 each relaxed all the atoms, at a fixed lattice. The learned potential PET-MAD proposed the forms. Each defect is in its lowest held charge, and a group such as OH is whole unless a note says otherwise. A layer's band edges are calculated apart, in the same functional on a k-mesh, and lined up by the potential at its inner atoms. They are the bulk material's, and lack a thin layer's confinement, though a monolayer's are those of the lone sheet. A crystal's have r²SCAN's shift from spin–orbit coupling, which nothing else has, and a glass's lie in the tails of its bands. Against 10 measured activation energies of H₂'s reaction with dangling bonds and of the H's loss, with zero-point terms, HSE06 was 0.35 eV off on average (16% of their size). That missed our marks, but beat predicting no change between like cases. The others' mean misses were: HISS 0.36 eV (17%), r²SCAN 0.39 eV (18%). At the Si and Ge of a channel, its barriers counted from H₂ in the gas were on average 0.33 eV too low (21%), and its energies to free an H atom 0.48 eV too high (18%). Some of the measured barriers count from H₂ dissolved in the oxide, which could move that first error by 0.1 eV (6%) either way. Those are all in Si, SiGe, SiC or SiO₂, and no other material's, passivant's or step's energy was checked. r²SCAN's anharmonic X–H stretches were on average 2.6% from 12 measured ones, some of them on free surfaces. That failed our check, as it did no better between like cases than predicting no change. Against 10 measured levels of dangling bonds at Si and SiC under SiO₂, HSE06 was 0.58 eV off on average (28% of the gap). That failed our check, as it did no better between like cases than predicting no change. On Si its +1/0 levels were on average 0.31 eV too low (28%), and its 0/−1 levels 0.13 eV too high (12%). On SiC those of a C adatom over a second-layer C, which may not be the measured centre, were 2.01 eV too high (62%). Against 46 measured levels of main-group defects in bulk crystals, placed in the middle of such stacks' channels, HSE06 gave a value for 43, and was 0.13 eV off on average (7% of the gap). That missed our marks, but beat predicting no change between like cases. Against 24 measured levels of transition metals placed likewise, HSE06 was 0.18 eV off on average (13% of the gap). That passed our check. Against 9 measured levels in insulators, which are less surely assigned, HSE06 gave a value for 7, and was 0.54 eV off on average (8% of the insulator's calculated gap), mostly too low. That missed our marks, but beat predicting no change between like cases. Against 36 measured valence offsets at insulators, HSE06 was 0.73 eV off on average (36% of their size), mostly too low. That missed our marks, but beat predicting no change between like cases. HSE06's isotropic hyperfine couplings were a median of 22% from 9 measured ones. That missed our marks, but beat predicting no change between like cases. On SiO₂ on strained Si₀.₇₅Ge₀.₂₅(001): The disorder of so small a cell leaves a built-in field of about 0.5 V/nm in the film, in HSE06, which shifts its levels with depth. The alloy's order has two planes of pure Si and two of half Ge in turn, which a trend with depth will follow. The three planes beside interface 2 have no Ge."}], "members": [{"member": "0%: a dangling bond on Si, backed by three Si (a centre of the Pb family), with Si", "note": "The stack was built round an H atom at this site, so a larger passivant may have less room than one that was there as the insulator grew. In HSE06 the passivant isn't only a cap, as it also bonds to other atoms: in charge +1, 0 and −1, Si97. Such a charge's energies aren't those of one bond. With the passivant: In HSE06 these atoms have left their sites in the clean stack, by up to 1.6 Å: in charge +1, O107 and O108; in charge 0 and −1, O107. The energies and levels of such a charge include that rearrangement. With the passivant: In HSE06's charge 0 and −1 the defect's rebonding has left Si102 short of a bond, about 6 Å away and 1.0 Å into the Si from interface 1, Si(001) under SiO₂. In charge 0 an unpaired electron is centred there. A carrier on such an atom counts as staying at the defect, but the place given and the model of the images don't follow it there. ", "HSE06": 1.14, "HISS": 1.51, "TASK": 0.99, "r²SCAN": 0.92}, {"member": "25%: a dangling bond on Si, backed by two Si and one Ge (a centre of the Pb family), with Si₀.₇₅Ge₀.₂₅", "note": "The stack was built round an H atom at this site, so a larger passivant may have less room than one that was there as the insulator grew. In HSE06 the passivant isn't only a cap, as it also bonds to other atoms: in charge +1, 0 and −1, Si97. Such a charge's energies aren't those of one bond. With the passivant: In HSE06 these atoms have left their sites in the clean stack, by up to 2.0 Å: in charge +1 and 0, O107 and O108; in charge −1, O107. The energies and levels of such a charge include that rearrangement. With the passivant: In HSE06's charge 0 and −1 the defect's rebonding has left Si102 short of a bond, about 6 Å away and 1.0 Å into the Si₀.₇₅Ge₀.₂₅ from interface 1, strained Si₀.₇₅Ge₀.₂₅(001) under SiO₂. In charge 0 an unpaired electron is centred there. A carrier on such an atom counts as staying at the defect, but the place given and the model of the images don't follow it there. ", "HSE06": 0.88, "HISS": 1.24, "TASK": 0.75, "r²SCAN": 0.69}], "agreement": {"margin": 0.05, "HISS against HSE06": {"on_each_member's_sign": {"agree": 2, "disagree": 0}, "on_each_pair's_order": {"agree": 1, "disagree": 0}, "mean_difference": 0.365, "mean_absolute_difference_as_percent_of_the_mean_size": 36.1, "mean_absolute_difference_in_changes_between_members_as_percent_of_their_mean_size": 3.8}, "TASK against HSE06": {"on_each_member's_sign": {"agree": 2, "disagree": 0}, "on_each_pair's_order": {"agree": 1, "disagree": 0}, "mean_difference": -0.14, "mean_absolute_difference_as_percent_of_the_mean_size": 13.9, "mean_absolute_difference_in_changes_between_members_as_percent_of_their_mean_size": 7.7}, "r²SCAN against HSE06": {"on_each_member's_sign": {"agree": 2, "disagree": 0}, "on_each_pair's_order": {"agree": 1, "disagree": 0}, "mean_difference": -0.205, "mean_absolute_difference_as_percent_of_the_mean_size": 20.3, "mean_absolute_difference_in_changes_between_members_as_percent_of_their_mean_size": 11.5}}}]}